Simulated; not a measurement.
{"formula": "FrHBrCl", "space_group": "Pm", "property": "spin–orbit splittings at the band edges", "method": {"name": "r²SCAN with spin–orbit coupling", "program": "dft", "known_error": "In our tests on 11 semiconductors with no atom heavier than tellurium, r²SCAN's split-off energies were typically 5% under the measured ones (in Carrier and Wei, arXiv:cond-mat/0403409), while its gaps are usually too narrow, and its spin splittings have had only one test against measurement (Sakano et al., arXiv:1205.3005)."}, "notes": ["The bands, and so the gap, were made self-consistent with spin–orbit coupling, with no atom moved.", "The remaining notes are on the crystal's structure and ground state.", "Nearly all the compounds of Fr from which the hull is built are copies of like elements' compounds, so a missing competing phase is likelier than usual.", "The gap of a halide in r²SCAN+rVV10 is typically 25 to 35% too narrow, by our tests.", "With spin–orbit coupling a gap in r²SCAN+rVV10 is usually too narrow, so it needn't be nearer the real one than the gap without."], "structure": {"cell": {"a": 5.609, "b": 4.811, "c": 5.618, "beta": 102.45}, "sites": [["Fr", "1a", 0, 0, 0], ["H", "1b", 0.2409, 0.5, 0.6788], ["Br", "1b", 0.4973, 0.5, 0.9606], ["Cl", "1b", 0.0226, 0.5, 0.496]], "relaxed_in": "r²SCAN+rVV10", "starting_structure": "a guess, made by putting other elements into another crystal's structure, with its cell estimated from like compounds, by learned potentials and a fit to DFT's volumes"}, "values": {"r²SCAN_gap_without_the_coupling_eV": 5.04, "r²SCAN_gap_with_the_coupling_eV": 4.84, "valence_top_at": "Γ", "conduction_bottom_at": "Γ", "valence_spin_splitting_meV": 1, "valence_spin_splitting_coefficient_α_eV_Å": "under 0.05", "conduction_spin_splitting_meV": 0, "conduction_spin_splitting_coefficient_α_eV_Å": "under 0.05"}, "ground_state": {"method": "r²SCAN+rVV10", "program": "dft", "energy_above_hull_meV_per_atom": 28, "magnetic_order": "none"}, "notes_on_the_results": {"notes": ["Without the coupling, neither edge is a threefold level that lies clear of the other bands, so no split-off energy is given.", "Spins at the valence edge: the band's two branches lie within 1 meV of each other. Near Γ they have no splitting that is linear in k, or one with a coefficient under 0.05 eV Å. The fit gives about 0.039, which is too small to be resolved here.", "Spins at the conduction edge: the band's two branches lie within 1 meV of each other. Near Γ they have no splitting that is linear in k, or one with a coefficient under 0.05 eV Å. The fit gives about 0.009, which is too small to be resolved here."]}, "run_times": {"this_property": ["r²SCAN single point, 2 runs (4 atoms): 11 s (64 k-points) and 19 s (280 k-points) on 4 vCPUs (Intel Xeon).", "r²SCAN single point with band energies, 4 runs (4 atoms, 64 k-points): from 7 s (bands at 10 k-points) to 24 s (bands at 136 k-points) on 4 vCPUs (Intel Xeon), summing to 52 s.", "r²SCAN+SOC single point with band energies (4 atoms, 64 k-points, with a search for the band edges over many further k-points): 58 s on 16 vCPUs (Intel Xeon).", "Together these used 21 vCPU-minutes."]}}